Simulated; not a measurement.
{"formula": "YNi6Ga4", "space_group": "P-6m2", "property": "electric field gradients and quadrupole couplings", "method": {"name": "r²SCAN", "program": "our DFT code", "known_error": "In our tests on 74 crystals, 83 quadrupole couplings of various elements lay typically 10% from the measured ones, and within 25% four times in five, though small ones can be far off."}, "notes": ["The gradients are for atoms at rest. Vzz is the tensor's principal value of largest size. A coupling is the size of eQVzz/h, for the isotope's tabulated quadrupole moment Q (Stone, IAEA, INDC(NDS)-0833, 2021). A site's number counts its element's sites in the structure's order."], "caution": "Some of these results are doubtful; see the notes after them.", "values": {"sites": {"Y": {"Vzz_1e21_V_per_m2": -4.21, "asymmetry": 0.0}, "Ni1": {"Vzz_1e21_V_per_m2": 0.6, "asymmetry": 0.78, "isotope": "61Ni", "quadrupole_coupling_size_MHz": 2.36, "highest_NQR_line_MHz": 1.29}, "Ni2": {"Vzz_1e21_V_per_m2": 1.9, "asymmetry": 0.56, "isotope": "61Ni", "quadrupole_coupling_size_MHz": 7.42, "highest_NQR_line_MHz": 3.9}, "Ga1": {"Vzz_1e21_V_per_m2": -2.45, "asymmetry": 0.0, "Vzz_axis": "along c", "isotope": "69Ga", "quadrupole_coupling_size_MHz": 10.1, "highest_NQR_line_MHz": 5.07}, "Ga2": {"Vzz_1e21_V_per_m2": 4.7, "asymmetry": 0.49, "Vzz_axis": "at right angles to c", "isotope": "69Ga", "quadrupole_coupling_size_MHz": 19.5, "highest_NQR_line_MHz": 10.1}}}, "structure": {"cell": {"a": 6.753, "c": 3.764}, "sites": [["Y", "1a", 0, 0, 0], ["Ni", "3j", 0.5347, 0.4653, 0], ["Ni", "3k", 0.207, 0.793, 0.5], ["Ga", "1c", "1/3", "2/3", 0], ["Ga", "3k", 0.8012, 0.1988, 0.5]], "relaxed_in": "r²SCAN", "starting_structure": "a calculated one from the Alexandria database"}, "ground_state": {"method": "r²SCAN", "program": "our DFT code", "energy_above_hull_meV_per_atom": 42, "magnetic_order": "none"}, "notes_on_the_results": {"notes": ["By Löwdin's projections, Ga1's p orbital along the axis of Vzz holds 0.92 electrons, and the two across it 0.89 each on average; Ga2's p orbital along the axis of Vzz holds 0.79 electrons, and the two across it 0.88 each on average. These counts move charge from anions to cations, so they compare only between sites with like neighbours, and to about 0.03 electron. In our tests an imbalance of under 0.2 electron followed the gradient poorly.", "The gradient at Ni1 and Ni2 is less sure than the known error says. In our repeats of gradients over 0.3 × 10²¹ V/m² that passed our other checks, our DFT code's and VASP's sizes differed by over a quarter at 17 of 48 sites of Ni and 12 of 44 of Ir, against 4% of all others.", "At Y, Ni1 and Ni2, a coarser mesh of k-points may change the gradient by up to a quarter, or by 0.04 × 10²¹ V/m² where it is small."]}, "run_times": {"this_property": ["Our DFT code, r²SCAN single point with electric field gradients (11 atoms, 1,700 k-points): 26 s on 16 vCPUs (AMD EPYC).", "Our DFT code, r²SCAN single point with electric field gradients (11 atoms, 832 k-points): 44 s on 4 vCPUs (AMD EPYC).", "Our DFT code, r²SCAN single point (11 atoms, 832 k-points): 42 s on 4 vCPUs (AMD EPYC).", "Together these used 13 vCPU-minutes."]}}